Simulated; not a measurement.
{"formula": "Ag3MgF7", "space_group": "C2/m", "property": "a calculation that gave no result", "of": {"calculation": "magnetocrystalline anisotropy", "settings": {"functional": "r2SCAN", "self-consistent": false}}, "method": {"name": "magnetocrystalline anisotropy, for the crystal as relaxed in r²SCAN", "program": "dft"}, "notes": ["The remaining notes are on the crystal's structure and ground state.", "r²SCAN can choose the wrong magnetic order, or give one to a crystal that really has none."], "caution": "The crystal's structure or ground state is in some doubt; see the notes after the results.", "structure": {"cell": {"a": 7.498, "b": 7.769, "c": 5.498, "beta": 113.63}, "sites": [["Ag", "2a", 0, 0, 0], ["Ag", "4h", 0, 0.2765, 0.5], ["Mg", "2b", 0, 0.5, 0], ["F", "2c", 0, 0, 0.5], ["F", "4i", 0.3342, 0, 0.2029], ["F", "8j", 0.1381, 0.3042, 0.2402]], "relaxed_in": "r²SCAN", "starting_structure": "a calculated one from the Alexandria database"}, "ground_state": {"method": "r²SCAN", "program": "dft", "energy_above_hull_meV_per_atom": 74, "magnetic_order": "antiferromagnetic"}, "notes_on_the_results": {"notes": ["The anisotropy is not settled, since second variation couldn't be solved, and self-consistent runs alone aren't made for an order of so low a symmetry. The finest k-mesh has 96 points, with a smearing of 0.05 eV.", "The remaining notes are on the crystal's structure and ground state.", "The crystal's relaxation began in space group Cm with 11 atoms in the primitive cell, and ended within 0.03 Å of the higher symmetry of space group C2/m.", "Started from a learned potential's guess instead, DFT relaxes the crystal into another form, with space group P-1 and 13.52 Å³ per atom, which is 5 meV per atom lower, and which the energy above the hull doesn't count.", "Without a U, the gap in r²SCAN of a compound with moments on an open d shell can be several times too narrow."]}, "run_times": {"this_calculation": ["r²SCAN single point with force-theorem magnetic anisotropy, stopped by an error (11 atoms, 96 k-points, spin-polarised): 43 s on 16 vCPUs (AMD EPYC).", "r²SCAN single point (11 atoms, 96 k-points, spin-polarised): 72 s on 4 vCPUs (AMD EPYC).", "pymatgen, Ewald sums of magnetic dipoles: 1 s on 4 vCPUs (AMD EPYC).", "Together these used 16 vCPU-minutes."]}}